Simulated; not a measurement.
{"formula": "Zr2MoRu", "space_group": "P4/mmm", "property": "relaxed structure and formation energy", "method": {"name": "r²SCAN", "program": "dft", "known_error": "On alloys and other crystals with few anions or none in our tests, it missed measured formation enthalpies by 0.05 eV per atom and volumes by 1.5% on average. Its competing phases and elements may have used any of our builds. Put on one zero, their energies agreed within 0.13 meV per atom in nine of ten, but about one magnetic run in fifty ended in another state."}, "notes": ["A learned potential took the relaxation's first steps, and DFT finished it. No distortion of lower symmetry was looked for, except any that an order of spins or orbitals brings, so the crystal may be unstable against one.", "The hull is built from a list of measured and predicted phases of these elements, in the same method. Most of those were relaxed by a learned potential and then loosely by DFT, which in a few left the potential's cell as it was.", "In our tests the cohesive energies of 22 transition metals missed by 0.4 eV per atom on average, and a compound carries its elements' errors in proportion.", "The states at the Fermi level are averaged over about 0.1 eV.", "The formation energy is relative to ω-Zr (lower in r²SCAN than its usual form), bcc Mo and hcp Ru.", "Our list of phases has no other structure of this formula, so none was compared."], "values": {"formation_energy_eV_per_atom": -0.311, "energy_above_hull_meV_per_atom": 98, "cohesive_energy_eV_per_atom": 6.14, "band_gap_eV": 0.0, "states_at_fermi_level_per_eV_per_atom": 0.78, "unenhanced_sommerfeld_coefficient_mJ_per_K2_per_mol_of_atoms": 1.84, "density_g_per_cm3": 8.79, "volume_Å3_per_atom": 17.93, "magnetic_order": "none", "list_of_orders": [{"order": "parallel spins (0.3 μB on Mo)", "energy_meV_per_magnetic_atom": -3.7}, {"order": "no moments", "energy_meV_per_magnetic_atom": 0}], "dimensions_of_bonding": 3, "is_polar": false, "nearest_neighbours_Å": {"Zr–Ru": 2.84, "Zr–Mo": 2.87}, "neighbours": {"Zr": "4 Ru at 2.84 Å, 4 Mo at 2.87 Å and 6 Zr (1 at 3.27, 4 at 3.28 and 1 at 3.39 Å)", "Mo": "8 Zr at 2.87 Å, 4 Mo at 3.28 Å and 2 Ru at 3.33 Å", "Ru": "8 Zr at 2.84 Å, 4 Ru at 3.28 Å and 2 Mo at 3.33 Å"}, "lowest_mixture_of_other_formulas": [{"formula": "ZrRu", "space_group": "Pm-3m", "share_of_atoms": 0.5, "formation_energy_eV_per_atom": -0.72, "structure_is_from": "the Materials Project"}, {"formula": "ZrMo2", "space_group": "Fd-3m", "share_of_atoms": 0.375, "formation_energy_eV_per_atom": -0.13, "structure_is_from": "the Materials Project"}, {"formula": "Zr", "share_of_atoms": 0.125}], "energy_above_that_mixture_meV_per_atom": 98}, "structure": {"cell": {"a": 3.281, "c": 6.663}, "sites": [["Zr", "2g", 0, 0, 0.2548], ["Mo", "1c", 0.5, 0.5, 0], ["Ru", "1d", 0.5, 0.5, 0.5]], "relaxed_in": "r²SCAN", "before_relaxation": {"source": "a calculated one from the Alexandria database", "space_group": "P4/mmm", "cell": {"a": 3.3, "c": 6.68}, "sites": [["Zr", "2g", 0, 0, 0.254], ["Mo", "1c", 0.5, 0.5, 0], ["Ru", "1d", 0.5, 0.5, 0.5]]}}, "notes_on_the_results": {"notes": ["This is the lowest state found from 11 collinear starts. The list's distances and energies, per Mo, are from rougher runs with fewer k-points, on the structure relaxed from parallel spins. With the two compared states relaxed and with the full k-points, the lowest of them loses its moments."]}, "run_times": {"relaxation_and_ground_state": ["The learned potential PET-MAD, first guess at the structure, which DFT may not use (4 atoms): 10 s on 4 vCPUs (Intel Xeon).", "r²SCAN single point, 19 runs: from 5 s (4 atoms, 432 k-points, light settings) to 32 s (16 atoms, 128 k-points, spin-polarised, light settings) on 4 vCPUs (AMD EPYC), summing to 3.6 min.", "r²SCAN relaxation, 2 runs (4 atoms, 512 k-points, spin-polarised, 6 steps): 21 to 22 s each on 4 vCPUs (AMD EPYC).", "r²SCAN relaxation, 5 runs (4 atoms, 2,744 k-points, 5 steps): from 11 s to 19 s (spin-polarised) on 16 vCPUs (AMD EPYC), summing to 82 s.", "r²SCAN single point with band energies (4 atoms, 576 k-points, bands at 269 k-points): 8 s on 4 vCPUs (AMD EPYC).", "Together these used 40 vCPU-minutes."]}}